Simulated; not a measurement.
{"formula": "Gd2GeO5", "space_group": "P2_1/c", "property": "lattice thermal conductivity", "of": {"temperature_K": 300}, "method": {"name": "the phonons' Boltzmann equation with three-phonon, four-phonon and isotope scattering but none by spins, and wave-like tunnelling between branches, on forces from r²SCAN", "program": "The DFT code, phono3py 4.13 and FourPhonon 1.3, with our own scripts for the force constants", "known_error": "In our test of r²SCAN near 300 K on 44 crystals that are bonded in three dimensions, it lay typically 13% above single crystals' measured values and 50% above polycrystals', and one in ten was off by a factor of 2. None of those was a metal or a magnet, or held hydrogen."}, "notes": ["The crystal is taken as perfectly ordered, and any mixing of its elements on one kind of site, as in a solid solution, would usually lower the conductivity, and greatly if their masses differ widely.", "The conductivity is a mean over directions, for the perfect lattice as it is at 0 K, whether or not that survives to this temperature.", "The force constants were fitted to the forces in 70 randomly displaced supercells, with Born charges found by perturbation theory with PBEsol, on the crystal as relaxed in that.", "The forces are those of the antiferromagnetic state that was calculated, at 0 K. Heat that the spins carry is left out, and so is their scattering of phonons. That scattering would lower the lattice's part, above all where the spins are disordered. In our test at 300 K, MnF₂, MnO and MnTe, and NiO and Fe₂O₃ with a U, came out at 0.7 to 1.4 times their measured conductivities, but Cr₂O₃ at 3.4 times.", "The strongest bonds set the cubic forces' share, which says little of a loosely held atom.", "The carriers' medians are weighted by the heat that each mode carries, and that of the free path needn't be the product of the other two. These medians follow whichever modes still carry the heat, so more scattering can raise them.", "Branches are counted from the lowest at each wavevector.", "The phonons' mesh has 175 wavevectors, and a listed mode's share of the heat is that of all its equivalent wavevectors together. The modes nearest Γ also stand for the longer waves that the mesh misses, so their shares, and those of the lowest frequencies, depend on the mesh.", "Tunnelling between branches is in the conductivity, and is left out of the shares of the heat and of the medians. Tunnelling isn't calculated again for any figure in grains, with one isotope or without four-phonon scattering.", "The grains' walls are taken to scatter every phonon.", "The heat capacity and the diffusivity too are the vibrations' alone.", "Wavevectors q are in the reciprocal axes of the conventional cell.", "The remaining notes are on the crystal's structure and ground state.", "The gap in r²SCAN is typically 20 to 30% too narrow, by our tests.", "r²SCAN can choose the wrong magnetic order, or give one to a crystal that really has none."], "caution": "The crystal's structure or ground state is in some doubt; see the notes after the results.", "structure": {"cell": {"a": 9.333, "b": 7.087, "c": 6.84, "beta": 105}, "sites": [["Gd", "4e", 0.0256, 0.1271, 0.2313], ["Gd", "4e", 0.3672, 0.1356, 0.0448], ["Ge", "4e", 0.3018, 0.5911, 0.0233], ["O", "4e", 0.1099, 0.6349, 0.9928], ["O", "4e", 0.1105, 0.1171, 0.9332], ["O", "4e", 0.2848, 0.0817, 0.3276], ["O", "4e", 0.3908, 0.7034, 0.4939], ["O", "4e", 0.3901, 0.0599, 0.7194]], "relaxed_in": "r²SCAN", "starting_structure": "a calculated one from the Materials Project"}, "values": {"conductivity_W_per_m_K": 2.1, "conductivity_by_axis_W_per_m_K": {"a": 1.7, "b": 2.4, "c": 2.5}, "principal_conductivities_W_per_m_K": [1.5, 2.4, 2.6], "isotopically_pure_conductivity_W_per_m_K": 2.2, "conductivity_in_100_nm_grains_W_per_m_K": 1.8, "lattice_thermal_diffusivity_mm2_per_s": 0.91, "isochoric_heat_capacity_MJ_per_m3_K": 2.37, "heat_carriers": {"median_free_path_nm": 15, "median_speed_km_per_s": 2.6, "median_lifetime_ps": 5.7, "percent_of_heat_capacity_that_carries_half_the_heat": 0.65}, "frequency_below_which_heat_is_carried_cm-1": {"50%": 53, "90%": 185}, "percent_of_heat_by_frequency_cm-1": {"0 to 50": 46, "50 to 100": 33, "100 to 150": 9, "150 to 200": 3, "200 to 250": 2, "250 to 300": 1, "300 to 350": 1, "350 to 400": 1, "over 400": 4}, "percent_of_heat_by_branch": {"1": 19, "2": 30, "3": 20, "4": 4, "5": 2, "6": 1, "7 to 96": 25}, "modes_that_carry_the_most_heat": [{"branch": 2, "at": "q = (0, 1/5, 0)", "equivalent_wavevectors": 2, "frequency_cm-1": 29, "speed_km_per_s": 3.0, "lifetime_ps": 38, "percent_of_heat": 5.1}, {"branch": 3, "at": "q = (0, 1/5, 0)", "equivalent_wavevectors": 2, "frequency_cm-1": 53, "speed_km_per_s": 5.1, "lifetime_ps": 10, "percent_of_heat": 4.0}, {"branch": 1, "at": "q = (1/5, 0, −1/7)", "equivalent_wavevectors": 2, "frequency_cm-1": 26, "speed_km_per_s": 3.0, "lifetime_ps": 37, "percent_of_heat": 3.5}, {"branch": 3, "at": "q = (1/5, 0, −1/7)", "equivalent_wavevectors": 2, "frequency_cm-1": 48, "speed_km_per_s": 5.1, "lifetime_ps": 11, "percent_of_heat": 3.0}, {"branch": 3, "at": "q = (1/5, 0, 0)", "equivalent_wavevectors": 2, "frequency_cm-1": 36, "speed_km_per_s": 4.9, "lifetime_ps": 12, "percent_of_heat": 3.0}, {"branch": 2, "at": "q = (1/5, 1/5, 0)", "equivalent_wavevectors": 4, "frequency_cm-1": 34, "speed_km_per_s": 2.7, "lifetime_ps": 17, "percent_of_heat": 2.7}, {"branch": 2, "at": "q = (1/5, 0, −1/7)", "equivalent_wavevectors": 2, "frequency_cm-1": 29, "speed_km_per_s": 3.1, "lifetime_ps": 27, "percent_of_heat": 2.7}, {"branch": 2, "at": "q = (0, 1/5, 1/7)", "equivalent_wavevectors": 4, "frequency_cm-1": 35, "speed_km_per_s": 2.9, "lifetime_ps": 14, "percent_of_heat": 2.5}], "heat_capacity_weighted_anharmonic_linewidth_percent_of_frequency": 2.9, "cubic_forces_at_classical_thermal_displacements_percent_of_harmonic": 15, "four_phonon_percent_of_heat_carrying_phonons_scattering": 10, "tunnelling_percent_of_conductivity": 22}, "ground_state": {"method": "r²SCAN", "program": "dft", "energy_above_hull_meV_per_atom": 0, "magnetic_order": "antiferromagnetic", "kind_of_order_is_decided_in_this_method": false}, "notes_on_the_results": {"notes": ["The direction of the lowest principal value lies 15° from the normal to b and c.", "The conductivity would be 9% higher without four-phonon scattering, and 1% lower in the relaxation-time approximation.", "Our own correction for the longest sound waves, which phono3py's mesh samples poorly, gives 14% of the conductivity.", "A separate calculation of its harmonic spectrum, by frozen waves, found no imaginary mode at its own wavevectors.", "The remaining notes are on the crystal's structure and ground state.", "The magnetic order is undecided, since the lowest states are too close to rank with confidence."]}, "run_times": {"this_property": ["Drawing of randomly displaced supercells: 4 s on 4 vCPUs (AMD EPYC).", "r²SCAN single point, 74 runs (spin-polarised): from 15 s (96 atoms, 2 k-points) to 3.6 min (160 atoms, 6 k-points) on 16 vCPUs (AMD EPYC), summing to 75 min.", "PBEsol single point (32 atoms, 24 k-points, spin-polarised): 30 s on 4 vCPUs (AMD EPYC).", "PBEsol single point (32 atoms, 90 k-points, spin-polarised): 52 s on 16 vCPUs (AMD EPYC).", "PBEsol relaxation (32 atoms, 24 k-points, spin-polarised, 6 steps): 34 s on 16 vCPUs (AMD EPYC).", "PBEsol single point with band energies, 2 runs (32 atoms, 90 k-points, spin-polarised): 76 s (bands at 21 k-points) and 91 s (bands at 76 k-points) on 16 vCPUs (AMD EPYC).", "PBEsol DFPT permittivity and Born charges with their ground state (32 atoms, 24 k-points, 96-point k-mesh for the field's response in a reduced basis, spin-polarised): 7.7 min on 16 vCPUs (AMD EPYC).", "phono3py and FourPhonon, phonon Boltzmann transport with three-phonon scattering and randomly sampled four-phonon processes, after a fit of force constants to given forces (32 atoms, 175 three-phonon q-points): 13 min on 16 vCPUs (Intel Xeon).", "Together these used 26 vCPU-hours."]}}